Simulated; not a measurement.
{"formula": "La3InO6", "space_group": "Cmc2_1", "property": "band gap", "method": {"name": "HSE06, without phonons or spin–orbit coupling, but for the values that name the coupling", "program": "dft"}, "notes": ["Coordinates of k are in the reciprocal axes of the conventional cell."], "values": {"band_gap_eV": 4.28, "gap_type": "indirect", "valence_top_at": "zone-boundary point k = (0.5, 0.5, 0)", "conduction_bottom_at": "Γ", "least_direct_gap_eV": 4.41, "least_direct_gap_at": "Γ", "band_gap_with_spin_orbit_eV": 4.25}, "structure": {"cell": {"a": 9.466, "b": 11.902, "c": 5.842}, "sites": [["La", "4a", 0, 0.1034, 0], ["La", "8b", 0.1958, 0.3934, 0.0432], ["In", "4a", 0, 0.314, 0.5678], ["O", "4a", 0, 0.2823, 0.2256], ["O", "4a", 0, 0.4681, 0.734], ["O", "8b", 0.1594, 0.0135, 0.2732], ["O", "8b", 0.1595, 0.2365, 0.7569]], "relaxed_in": "r²SCAN", "starting_structure": "a calculated one from the Alexandria database"}, "ground_state": {"method": "r²SCAN", "program": "dft", "energy_above_hull_meV_per_atom": 29, "band_gap_eV": 3.29, "magnetic_order": "none"}, "notes_on_the_results": {"notes": ["The gap with spin–orbit coupling is HSE06's, less the 0.03 eV that the coupling takes from the gap in r²SCAN on this structure."], "on_the_method": {"known_error": "In our tests on crystals other than halides to which it gave 4 to 6 eV, HSE06 missed 14 measured band gaps by 0.4 eV on average, nearly always too narrow, and 28 edges of absorption by as much, either way."}}, "run_times": {"this_property": ["HSE06 single point with band energies (20 atoms, 16 k-points, bands at 2 k-points): 40 s on 16 vCPUs (AMD EPYC).", "r²SCAN+SOC single point with band energies (20 atoms, 32 k-points, with a search for the band edges over many further k-points): 3.0 min on 16 vCPUs (AMD EPYC).", "Together these used 59 vCPU-minutes.", "Of these, the runs added for a study of the band edges with spin–orbit coupling (methods run: r²SCAN+SOC) used 48 vCPU-minutes.", "A calculation may also rest on runs that weren't added for it."]}}